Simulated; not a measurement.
{"formula": "Sr2ZrO4", "space_group": "Pbam", "property": "point defect", "of": {"defect": "Sr vacancy"}, "method": {"name": "r²SCAN supercell at one k-point, searched from several starting structures in PBEsol, corrected for its size, and set against HSE06's band edges", "program": "VASP 6.6.1, with our DFT code for the band edges and the permittivity, and pydefect 0.10.1 for the correction", "known_error": "This sort of defect wasn't checked systematically, but donors' levels deeper than 0.1 eV were 0.4 eV from measured ones on average, and anion vacancies' 0.6 eV, and localised holes were up to 0.8 eV too deep; formation energies were 0.5 eV off for Schottky and Frenkel pairs, nearly all in halides, and a like calculation of neutral oxygen vacancies was 0.8 eV off."}, "notes": ["Charges from +4 to −2 were calculated, in a supercell of 84 atoms whose images lie 11.8 Å apart. There, at one mean-value k-point, away from Γ, VASP relaxed 45 defect structures with PBEsol, and then, with r²SCAN, the best at each charge that the defect held. A relaxation stops, often at its first step in the second functional, once it is predicted to gain under 4 meV more in the first or 8 meV in the second, and that gain is counted. One that runs out of steps may have up to 50 meV left. The size correction (after Kumagai and Oba) uses a static permittivity of 12 to 50 by axis.", "The remaining notes are on the crystal's structure and ground state.", "The gap in r²SCAN is typically 20 to 30% too narrow, by our tests."], "caution": "Some of these results are doubtful; see the notes after them.", "values": {"host_band_gap_eV": 5.11, "stable_charges": null, "transition_levels": [{"charges": "+4/+2", "above_valence_band_eV": 0.28, "below_conduction_band_eV": 4.83}, {"charges": "+2/+1", "above_valence_band_eV": 0.75, "below_conduction_band_eV": 4.36}, {"charges": "+1/0", "above_valence_band_eV": null, "below_conduction_band_eV": null}, {"charges": "0/-1", "above_valence_band_eV": null, "below_conduction_band_eV": null}, {"charges": "-1/-2", "above_valence_band_eV": 1.16, "below_conduction_band_eV": 3.95, "kind": "hole localised at the defect"}], "formation_energy_with_fermi_level_at_valence_band_top_eV": {"+4": 1.61, "+2": 2.18, "+1": 2.93, "0": null, "-1": 4.69, "-2": 5.85}, "formation_energy_with_fermi_level_in_mid_gap_eV": 0.74, "growth_for_these_energies": {"favours_the_defect": "most", "chemical_potentials_from_elements_at_0_K_eV": {"Sr": -4.85}, "in_equilibrium_with": ["the phases into which the crystal would decompose, in its place", "O₂ gas at 1000 K and 1 bar", "solid SrO from the Materials Project"]}, "opposite_growth": {"chemical_potentials_from_elements_at_0_K_eV": {"Sr": 0.0}, "in_equilibrium_with": ["the phases into which the crystal would decompose, in its place", "elemental Sr"], "adds_to_formation_energy_eV": 4.85}, "unpaired_electrons": {"+4": 0, "+2": 0, "+1": 1, "0": 0, "-1": 1, "-2": 0}, "capture_of_a_carrier": {"charge_before": -1, "captures": "electron", "zero_phonon_line_eV": 3.95, "relaxation_energy_eV": 1.35, "mean_phonon_energy_meV": 44, "huang_rhys_factor": 30.6, "classical_barrier_to_nonradiative_capture_eV": 1.26, "emission_peak_if_radiative_eV": 2.6, "emission_width_at_300_K_eV": 0.69}}, "structure": {"cell": {"a": 6.052, "b": 10.252, "c": 3.381}, "sites": [["Sr", "4g", 0.0669, 0.3204, 0], ["Zr", "2b", 0, 0, 0.5], ["O", "4g", 0.2146, 0.0458, 0], ["O", "4h", 0.1322, 0.8139, 0.5]], "relaxed_in": "r²SCAN", "starting_structure": "a calculated one from the Open Quantum Materials Database"}, "ground_state": {"method": "r²SCAN", "program": "our DFT code", "energy_above_hull_meV_per_atom": 30, "magnetic_order": "none"}, "notes_on_the_results": {"notes": ["Aligned by the mean electrostatic potential, HSE06's valence-band top lies 0.75 eV below r²SCAN's, and its conduction-band bottom 0.30 eV above r²SCAN's, whose gap is 4.06 eV with the supercell's settings. Unless it is said below, a deep level stays put while those edges move, so its depth changes by that edge's shift.", "The level (+4/+2) takes more than one electron at once (negative U), and there the charge +3 lies 1.59 eV higher. At the level (−1/−2) the hole is localised on a single O (one with 2 Sr and 2 Zr neighbours). Its energy is taken from the orbital that it empties, in the distorted cell with that orbital filled, since r²SCAN would spread it out, and moves with the valence-band top from r²SCAN to HSE06.", "At a charge of −2, its 7 nearest O (at first 2.49 to 2.95 Å away) move about 0.15 Å outwards. At a charge of +1, with one unpaired electron and 89% of the atoms' spin on two O, one O atom nearby moves 1.9 Å, and then has 1 O at 1.34 Å. At a charge of +2, one O atom nearby moves 2.3 Å, into the empty site, and then has 2 O at 1.50 Å. At a charge of +4, one O atom nearby moves 2.6 Å, into the empty site, and then has 2 O at 1.43 to 1.47 Å, while one other O atom moves 2.3 Å towards the site, and 4 atoms have between them formed 3 O–O bonds of 1.43 to 1.47 Å. At a charge of −1 the defect has the localised hole. 78% of its orbital is on one O. The O's 2 bonds to Zr, of 2.10 to 2.13 Å, lengthen by between 0.17 and 0.20 Å, and its 2 bonds to Sr, of 2.47 to 2.78 Å, lengthen by between 0.08 and 0.24 Å.", "At a charge of 0 it or the atoms near it can rearrange, but the best such structure that was found misses being stable by 0.26 eV where it comes nearest: one O atom nearby moves 1.1 Å towards the site, and then has 1 O at 1.52 Å.", "These energies put the crystal 30 meV per atom above its competing phases of other formulas, which is within the functional's error, so it is taken as level with them, which narrows the chemical potentials' range or fixes them.", "At a charge of −1 the defect can capture an electron from the conduction-band bottom, which frees 3.95 eV. The atoms then move, by 3.3 amu^½ Å in mass-weighted distance, and give 1.35 eV to phonons, so the emission peaks at 2.60 eV. Of that relaxation, 0.39 eV is the correction for the cell's size, mostly for the ions' polarisation beyond it. The motion and its forces are only those within the cell. By the forces that set off that motion, the phonons' mean energy is 44 meV, and so the Huang–Rhys factor is 31. That makes the band 0.57 eV wide at half its height in the cold, and 0.69 eV at 300 K. The two states' parabolas cross 1.3 eV up, which is the classical barrier to capture without light. Any error in HSE06's gap passes into these energies. Stiff modes rule the phonons' mean energy, so the Huang–Rhys factor is a lower bound. The electron is taken from its band's edge, though by this method it first traps itself in this crystal, by 0.30 eV, which would lower the zero-phonon line by as much. In our tests in GaN, this method's emission peaks were 0.15 to 0.9 eV too low.", "At a charge of 0 or above, the vacancy's holes can bond the anions around it in many ways. So further starting structures brought those anions together, or moved one towards the empty site. The most promising new structures, if any, were also relaxed in r²SCAN, and count where it finds them clearly lower. A still lower one isn't ruled out. That near the valence-band top, and at so high a charge, (+4/+2) may not lie in the gap at all, given the error of the correction for the cell's size.", "The closed shell at a charge of 0 came out unstable beside a stable open one, from whose structure it wasn't started. So a lower form or spin of it may have been missed, and its energy and levels aren't settled. By this method a hole also traps itself in the perfect crystal, by 0.61 eV, so no more than the rest of its depth binds it to the defect.", "These numbers aren't settled, and are only for information. The charges that came out stable are +4, +2, +1, −1 and −2. With the Fermi level at the valence-band top, the formation energy came out at 4.07 eV at a charge of 0. Counted from the valence-band top, the runs put the level (+1/−1) at 0.88 eV.", "With the Fermi level at the valence-band top, the formation energy is 3.48 eV at a charge of +3. By these runs that charge is never stable.", "O₂ is taken as no richer than at 1000 K and 1 bar, and all else is at 0 K. With the Fermi level less than 2.19 eV below the conduction-band bottom its energy is below zero, so it would form until it had pushed the Fermi level back.", "The level (+4/+2) lies inside r²SCAN's own valence band, and would leave the gap if it moved with that edge to HSE06's. By this method, the last hole at a charge of +4 and +2 is bound hardly more deeply, if at all, than one that traps itself in the perfect crystal, which gains 0.61 eV with its self-interaction avoided. So it may belong or pass to the host, and those charges may not be stable. Only the nearest neighbours are listed, so longer bonds may be left out. HSE06 often makes so wide a gap too narrow, by a few tenths of an eV or, in the widest, by over 2 eV, so levels may lie further from one edge or both than is given, and one just inside the true gap may be missed. The edges' error also passes into the formation energies of charged states, and of those with a shallow or localised carrier.", "The remaining notes are on the crystal's structure and ground state.", "Another structure of this formula, one built by analogy in space group P4_2/ncm, lies 15 meV per atom below the crystal."]}, "run_times": {"this_property": ["Our DFT code, r²SCAN single point (14 atoms, 48 k-points): 11 s on 4 vCPUs (AMD EPYC).", "Our DFT code, HSE06 single point with band energies (14 atoms, 30 k-points, bands at 3 k-points): 43 s on 16 vCPUs (AMD EPYC).", "Our DFT code, r²SCAN single point with band energies (14 atoms, 135 k-points, bands at 4 k-points): 17 s on 4 vCPUs (AMD EPYC).", "Our DFT code, r²SCAN DFPT Γ-point phonons, permittivity and Born charges with their ground state (14 atoms, 48 k-points, further k-points of its own for the field's response): 21 s on 16 vCPUs (AMD EPYC).", "pydefect, finite-size charge corrections, 43 runs: 1 to 4 s each on 4 vCPUs (AMD EPYC), summing to 2.1 min.", "Its runs, timed or not, include those on the perfect crystal, and any on an element, but not those behind its hull of competing phases."]}}